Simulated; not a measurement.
{"formula": "Lu3B5O12", "space_group": "Pmna", "property": "point defect", "of": {"defect": "Be on B's site", "site": ["B", "8i", 0.2019, 0.4677, 0.8491]}, "method": {"name": "HSE06 supercell at one k-point, with the atoms held where r²SCAN left them after a search in PBEsol, and corrected for its size", "program": "VASP 6.6.1, with our DFT code for the band gap and the permittivities, and pydefect 0.10.1 for the correction", "known_error": "Only two deep acceptors' levels were checked, which were 0.06 and 0.13 eV deeper than measured; it binds localised holes less deeply than our study in r²SCAN, by up to 2 eV in the widest gaps."}, "notes": ["Only the nearest neighbours are listed, so longer bonds may be left out.", "The remaining notes are on the crystal's structure and ground state.", "The measured crystal that matches it was made under high pressure, and may be only metastable at normal pressure.", "The gap in r²SCAN is typically 20 to 30% too narrow, by our tests."], "caution": "Some of these results are doubtful; see the notes after them.", "structure": {"cell": {"a": 12.728, "b": 4.573, "c": 12.424}, "sites": [["Lu", "4e", 0.1322, 0, 0], ["Lu", "8i", 0.1354, 0.0028, 0.3064], ["B", "4f", 0.3384, 0.5, 0], ["B", "4h", 0, 0.4575, 0.3736], ["B", "4h", 0, 0.4628, 0.1492], ["B", "8i", 0.2019, 0.4677, 0.8491], ["O", "4g", 0.25, 0.66, 0.25], ["O", "4h", 0, 0.2394, 0.6398], ["O", "4h", 0, 0.242, 0.0697], ["O", "4h", 0, 0.3043, 0.2613], ["O", "8i", 0.0949, 0.3396, 0.855], ["O", "8i", 0.0959, 0.335, 0.4257], ["O", "8i", 0.2041, 0.2215, 0.1517], ["O", "8i", 0.2331, 0.3087, 0.5644]], "relaxed_in": "r²SCAN", "starting_structure": "a measured one from the Crystallography Open Database"}, "values": {"host_band_gap_eV": 7.17, "stable_charges": [0, -1], "further_charges_may_be_stable": true, "transition_levels": [{"charges": "0/-1", "above_valence_band_eV": 0.79, "below_conduction_band_eV": 6.38}]}, "ground_state": {"method": "r²SCAN", "program": "our DFT code", "energy_above_hull_meV_per_atom": 0, "magnetic_order": "none"}, "notes_on_the_results": {"notes": ["Charges from +1 to −1 were calculated, in a supercell of 160 atoms whose images lie 9.1 Å apart. There, at one mean-value k-point, away from Γ, VASP relaxed eleven defect structures with PBEsol, and then, with r²SCAN, the best at each charge that the defect held. A relaxation stops, often at its first step in the second functional, once it is predicted to gain under 4 meV more in the first or 8 meV in the second, and that gain is counted. One that runs out of steps may have up to 50 meV left. The size correction (after Kumagai and Oba) uses a static permittivity of 9.6 to 10.1 by axis. Of three sites it is on the one that is lowest at a charge of −1, by 0.13 and 0.27 eV in PBEsol. Its other charges were started only there, and on another site its levels may differ. Of the four sites that B has, only three were calculated.", "VASP then ran HSE06 on two of the defect's structures and on the perfect cell, with the atoms held. Those are the states that were stable in r²SCAN or might become so, and the hybrid hasn't tested any other charge. The valence-band top is the perfect cell's highest level, moved by r²SCAN's step from its k-point to the true top, and the gap of 7.2 eV is HSE06's by our DFT code.", "As the Fermi level rises through the gap, the defect's charge goes from 0 to −1. (0/−1) lies 0.79 eV above the valence-band top and 6.38 eV below the conduction-band bottom. No positive state was found to be stable in the gap (but no starting structure put a second hole into the first one's distortion).", "Counting from the valence-band top, the study from r²SCAN's energies, in the same gap, has (0/−1) at 1.36 eV. That study's energy at a charge of 0 isn't plain r²SCAN's, whose self-interaction tends to spread a carrier. The trapped hole's energy is taken from its orbital, as calculated in the same structure without that carrier.", "At a charge of −1, it has 4 O at 1.56 to 1.68 Å, where B had 4 O at 1.42 to 1.54 Å. At a charge of 0, with one unpaired electron and 67% of the atoms' spin on one O, it has 4 O at 1.56 to 1.69 Å, where B had 4 O at 1.42 to 1.54 Å.", "With self-interaction taken out, the study in r²SCAN traps a hole 1.36 eV from the valence-band top, at a charge of 0. Methods can differ by half an eV or more on such a carrier, even on one structure.", "HSE06 often makes so wide a gap too narrow, by a few tenths of an eV or, in the widest, by over 2 eV, so levels may lie further from one edge or both than is given, and one just inside the true gap may be missed."]}, "run_times": {"this_property": ["Our DFT code, r²SCAN single point (80 atoms, 12 k-points): 9 s on 16 vCPUs (AMD EPYC).", "Our DFT code, HSE06 single point with band energies (80 atoms, 8 k-points, bands at 2 k-points): 5.3 min on 32 vCPUs (Intel Xeon).", "Our DFT code, r²SCAN single point with band energies (80 atoms, 32 k-points, bands at 4 k-points): 22 s on 16 vCPUs (AMD EPYC).", "Our DFT code, r²SCAN DFPT Γ-point phonons, permittivity and Born charges with their ground state (80 atoms, 12 k-points, further k-points of its own for the field's response): 4.2 min on 16 vCPUs (AMD EPYC).", "pydefect, finite-size charge corrections, 17 runs: 2 to 7 s each on 4 vCPUs, summing to 55 s.", "Its runs, timed or not, include those on the perfect crystal, and the semilocal search for the defect's structures."]}}